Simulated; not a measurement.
{"formula": "LaMnRuAs2", "space_group": "I-4m2", "property": "plasma frequency and Fermi velocity", "method": {"name": "r²SCAN", "program": "The DFT code and BoltzTraP2 26.3.1", "known_error": "In our tests on 28 metals, its plasma frequencies missed the measured ones by 13% in the median and were mostly too high, most of all in the magnets Fe and FeSn, at 1.7 and 2.6 times the measured."}, "notes": ["BoltzTraP2 interpolated the bands from 2378 irreducible k-points. The sums over the Fermi surface are at 300 K, without spin–orbit coupling, averaged over magnetic domains. The plasma frequency is Drude's, unscreened. All electrons are taken to have one mean free path λ, which isn't calculated. Correlations that make electrons heavier are left out.", "These are the figures of the magnetic order that is given, and can change much with that order.", "The remaining notes are on the crystal's structure and ground state.", "r²SCAN can give a metal moments that are too large, or that the real one lacks, and can choose the wrong order."], "caution": "The crystal's structure or ground state is in some doubt; see the notes after the results.", "values": {"plasma_frequency_eV": 2.45, "rms_fermi_velocity_1e5_m_per_s": 3.24, "resistivity_times_mean_free_path_1e-16_ohm_m2": 28.7, "lowest_plasma_frequency_eV": 2.02, "highest_plasma_frequency_eV": 2.64, "resistivity_times_mean_free_path_along_best_axis_1e-16_ohm_m2": 25.0, "resistivity_times_mean_free_path_along_worst_axis_1e-16_ohm_m2": 41.2}, "structure": {"cell": {"a": 3.991, "c": 12.181}, "sites": [["La", "2a", 0, 0, 0], ["Mn", "2c", 0, 0.5, 0.25], ["Ru", "2d", 0, 0.5, 0.75], ["As", "4e", 0, 0, 0.3707]], "relaxed_in": "r²SCAN", "starting_structure": "a calculated one from the Alexandria database"}, "ground_state": {"method": "r²SCAN", "program": "dft", "energy_above_hull_meV_per_atom": 102, "magnetic_order": "antiferromagnetic"}, "notes_on_the_results": {"notes": ["The plasma frequency is 2.64 eV in the ab plane and 2.02 along c, with a root mean square of 2.45. On their own k-mesh, these sums have 0.42 states per eV and atom at the Fermi level.", "The resistivity times λ is 25.0 × 10⁻¹⁶ Ω m² in the ab plane and 41.2 along c, with a harmonic mean of 28.7.", "The remaining notes are on the crystal's structure and ground state.", "In its magnetic order, a distortion strains the crystal by up to 0.3% and shifts atoms by up to 0.01 Å, which is averaged out in the structure that is given."]}, "run_times": {"this_property": ["r²SCAN single point with band energies, 10 runs (10 atoms, 480 k-points, spin-polarised): from 35 s (bands at 111 k-points) to 1.7 min (bands at 793 k-points) on 16 vCPUs (AMD EPYC), summing to 12 min.", "BoltzTraP2, band interpolation and Boltzmann transport, 4 runs (10 atoms): from 3 s (8 bands, 111 irreducible k-points) to 28 s (10 bands, 2,378 irreducible k-points) on 4 vCPUs (Intel Xeon), summing to 40 s.", "Together these used 3.3 vCPU-hours."]}}